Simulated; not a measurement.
{"formula": "KHF2", "space_group": "I4/mcm", "property": "relaxed structure and ground state", "method": {"name": "PBE0", "program": "dft", "in_general": "The crystal is relaxed with density functional theory in a plane-wave PAW code, using PBE0, a hybrid functional with a quarter of exact exchange, with spin. DFT starts from a learned potential's guess (PET-MAD or PET-OMat) where that lies near the starting structure, and from the starting structure too where the guess goes far. A few collinear magnetic orders are tried wherever a moment survives, and the relaxation keeps the starting symmetry unless such an order lowers it. All this is at 0 K, for perfectly ordered crystals, without zero-point energy, spin–orbit coupling, a Hubbard U or long-range dispersion forces. Here r²SCAN relaxes each crystal first and searches its magnetic orders. PBE0 then relaxes it again on a coarser k-mesh, and its energy is corrected to the usual mesh by the change that r²SCAN shows between the two. In HSE06, where we tested it, that leaves an error of about 2 meV per atom in an insulator, and up to 20 in a metal. Where both functionals give a crystal no moments and a gap of over 0.15 eV, and r²SCAN shows that the coarser mesh displaces its structure, that is corrected in the same way."}, "values": {"volume_Å3_per_atom": 13.85, "density_g_per_cm3": 2.34, "formation_energy_eV_per_atom": -2.359, "band_gap_eV": 9.97, "least_direct_gap_eV": 9.97, "magnetic_order": "none"}, "structure": {"cell": {"a": 5.688, "c": 6.847}, "sites": [["K", "4a", 0, 0, 0.25], ["H", "4d", 0, 0.5, 0], ["F", "8h", 0.1409, 0.6409, 0]], "relaxed_in": "PBE0", "starting_structure": "a measured one from the Crystallography Open Database", "before_relaxation": {"space_group": "I4/mcm", "cell": {"a": 5.67, "c": 6.81}, "sites": [["K", "4a", 0, 0, 0.25], ["H", "4d", 0, 0.5, 0], ["F", "8h", 0.1408, 0.6408, 0]]}}, "measured": ["Measured at an unlisted temperature: a = 5.670 Å and c = 6.810 Å (Peterson and Levy, The Journal of Chemical Physics, 1952; COD 1009029). The relaxed volume is 1.2% larger. In the measured cell, the relaxed fractional coordinates put every atom within 0.01 Å of its measured place."], "notes_on_the_results": {"notes": ["Relaxed KHF₂: space group I4/mcm, 8 atoms in the primitive cell, 13.85 Å³ per atom, 2.34 g/cm³", "Neighbours: K has 8 F at 2.78 Å [KF₈ square antiprism]. H has 2 F at 1.13 Å (180° apart). F has 1 H at 1.13 Å and 4 K at 2.78 Å. The shortest K–K distance is 3.42 Å.", "Formation energy: −2.359 eV per atom, from bcc K (space group Im-3m), H₂ molecules and F₂ molecules.", "Magnetism: no moments.", "r²SCAN had relaxed the crystal to 13.26 Å³ per atom.", "Band gap (PBE0): 9.97 eV, direct, at Γ. The valence bands are as high at a point near k = (0.2, 0.2, 0), to within 0.01 eV. On this structure r²SCAN's gap is 7.80 eV, from the zone-boundary point k = (0, 0, 1) to Γ, and its least direct gap is 7.85 eV. Here k is in the reciprocal axes of the conventional cell."]}, "run_times": {"this_calculation": ["r²SCAN single point, 4 runs (8 atoms): from 1 s (3×3×3 k-mesh) to 6 s (5×5×5 k-mesh, spin-polarised) on 4 vCPUs (AMD EPYC), summing to 12 s.", "r²SCAN relaxation (8 atoms, 5×5×5 k-mesh, 3 steps): 3 s on 4 vCPUs (AMD EPYC).", "PBE0 relaxation (8 atoms, 3×3×3 k-mesh, 4 steps): 33 s on 16 vCPUs (AMD EPYC).", "r²SCAN single point with band energies, 2 runs (8 atoms, 5×5×5 k-mesh): 2 s (bands at 6 k-points) and 4 s (bands at 60 k-points) on 4 vCPUs (AMD EPYC).", "PBE0 single point with band energies, 2 runs (8 atoms, 75 k-points): 8 s (bands at 2 k-points) and 9 s (bands at 1 k-point) on 16 vCPUs (AMD EPYC).", "Together these used 15 vCPU-minutes."]}}